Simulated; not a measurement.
{"formula": "Cr3GeC2", "space_group": "P6_3/mmc", "property": "Bader charges", "method": {"name": "r²SCAN, with Bader's analysis of the density", "program": "our DFT code", "known_error": "In our tests on over 100 crystals, our DFT code's and VASP's mean charges of an element differed by 0.01 e in the median, and by about 0.3 e at most, in perchlorates, where our DFT code's match a calculation with all the electrons."}, "notes": ["Sites are numbered by element in the order of the structure's list, and are given only where an element's atoms differ by 0.05 e or more.", "A Bader charge is not an oxidation state: in a salt it's usually smaller, and in an alloy it also counts how the atoms share the space.", "Our own script averages the atoms' charges, and gives any maximum of the density on a bond between two like atoms of a non-metal or metalloid to those atoms.", "Electrons between the atoms, as in an electride, count as an atom's unless the density has a maximum there.", "The remaining notes are on the crystal's structure and ground state.", "r²SCAN puts the magnetic metals Cr, Fe and Co too low in energy beside many of their compounds, so one that has been made can seem unstable, most of all where that element is among its competing phases.", "r²SCAN can give a metal moments that are too large, or that the real one lacks, and can choose the wrong order."], "values": {"mean_charges_e": {"Cr": 1.21, "Ge": -0.58, "C": -1.52}, "charges_of_unlike_sites_e": {"Cr1": 1.37, "Cr2": 1.13}, "mean_basin_volumes_Å3": {"Cr": 8.7, "Ge": 18.6, "C": 10.3}}, "structure": {"cell": {"a": 3.006, "c": 16.739}, "sites": [["Cr", "2a", 0, 0, 0], ["Cr", "4f", "1/3", "2/3", 0.1295], ["Ge", "2b", 0, 0, 0.25], ["C", "4f", "1/3", "2/3", 0.5721]], "relaxed_in": "r²SCAN", "starting_structure": "a calculated one from the Open Quantum Materials Database"}, "ground_state": {"method": "r²SCAN", "program": "our DFT code", "energy_above_hull_meV_per_atom": 15, "magnetic_order": "ferrimagnetic"}, "run_times": {"this_property": ["Our DFT code, r²SCAN single point with Bader charges (12 atoms, 768 k-points, spin-polarised): 18 s on 16 vCPUs (AMD EPYC)."]}}